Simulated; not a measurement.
{"formula": "Bi2CuSbS5", "space_group": "Cmc2_1", "property": "electric field gradients and quadrupole couplings", "method": {"name": "r²SCAN", "program": "dft", "known_error": "In our tests on 74 crystals, 83 quadrupole couplings of various elements lay typically 10% from the measured ones, and within 25% four times in five, though small ones can be far off."}, "notes": ["The gradients are for atoms at rest. Vzz is the tensor's principal value of largest size. A coupling is the size of eQVzz/h, for the isotope's tabulated quadrupole moment Q (Stone, IAEA, INDC(NDS)-0833, 2021, and for Bi arXiv:2503.19488). A site's number counts its element's sites in the structure's order. The gradients are calculated with harder PAW data than usual, which can change the gradients at elements other than Bi by about a tenth.", "Spin–orbit coupling is left out, which can move the gradients at and beside Bi and Sb. In our tests it moved some heavy elements' by next to nothing, and Bi's in Bi₂Se₃ by over half.", "The remaining notes are on the crystal's structure and ground state.", "The ground state's two gaps alone don't show whether spin–orbit coupling has inverted the bands.", "r²SCAN puts Cu's and Ag's filled d levels too high, so such a compound's gap is typically 0.6 to 1.1 eV too narrow, and can close.", "With spin–orbit coupling a gap in r²SCAN is usually too narrow, unless the bands are inverted, so it needn't be nearer the real one than the gap without."], "caution": "Some of these results are doubtful; see the notes after them.", "structure": {"cell": {"a": 3.904, "b": 17.755, "c": 12.23}, "sites": [["Bi", "4a", 0, 0.084, 0], ["Bi", "4a", 0, 0.112, 0.3926], ["Cu", "4a", 0, 0.4278, 0.1997], ["Sb", "4a", 0, 0.229, 0.6421], ["S", "4a", 0, 0.0474, 0.5988], ["S", "4a", 0, 0.2962, 0.9566], ["S", "4a", 0, 0.3029, 0.2682], ["S", "4a", 0, 0.3702, 0.6598], ["S", "4a", 0, 0.4844, 0.3692]], "relaxed_in": "r²SCAN", "starting_structure": "a calculated one from the Alexandria database"}, "values": {"sites": {"Bi1": {"Vzz_1e21_V_per_m2": -27.6, "asymmetry": 0.17, "Vzz_axis": "towards a neighbouring S", "isotope": "209Bi", "quadrupole_coupling_size_MHz": 281, "highest_NQR_line_MHz": 46.8}, "Bi2": {"Vzz_1e21_V_per_m2": -19.0, "asymmetry": 0.91, "Vzz_axis": "at 53° to its shortest bond (to S)", "isotope": "209Bi", "quadrupole_coupling_size_MHz": 194, "highest_NQR_line_MHz": 30.0}, "Cu": {"Vzz_1e21_V_per_m2": -2.39, "asymmetry": 0.16, "isotope": "63Cu", "quadrupole_coupling_size_MHz": 12.7, "highest_NQR_line_MHz": 6.38}, "Sb": {"Vzz_1e21_V_per_m2": -11.9, "asymmetry": 0.04, "isotope": "121Sb", "quadrupole_coupling_size_MHz": 157, "highest_NQR_line_MHz": 47.0}, "S1": {"Vzz_1e21_V_per_m2": -9.65, "asymmetry": 0.62, "isotope": "33S", "quadrupole_coupling_size_MHz": 16.2, "highest_NQR_line_MHz": 8.6}, "S2": {"Vzz_1e21_V_per_m2": -11.3, "asymmetry": 0.12, "isotope": "33S", "quadrupole_coupling_size_MHz": 19.0, "highest_NQR_line_MHz": 9.53}, "S3": {"Vzz_1e21_V_per_m2": -7.92, "asymmetry": 0.96, "isotope": "33S", "quadrupole_coupling_size_MHz": 13.3, "highest_NQR_line_MHz": 7.6}, "S4": {"Vzz_1e21_V_per_m2": 6.94, "asymmetry": 0.24, "isotope": "33S", "quadrupole_coupling_size_MHz": 11.6, "highest_NQR_line_MHz": 5.88}, "S5": {"Vzz_1e21_V_per_m2": -4.63, "asymmetry": 0.1, "isotope": "33S", "quadrupole_coupling_size_MHz": 7.77, "highest_NQR_line_MHz": 3.89}}}, "ground_state": {"method": "r²SCAN", "program": "dft", "energy_above_hull_meV_per_atom": 64, "magnetic_order": "none"}, "notes_on_the_results": {"notes": ["By Löwdin's projections, Bi1's p orbital along the axis of Vzz holds 0.78 electrons, and the two across it 0.72 each on average; Bi2's p orbital along the axis of Vzz holds 0.78 electrons, and the two across it 0.72 each on average. These counts move charge from anions to cations, so they compare only between sites with like neighbours, and to about 0.03 electron. In our tests an imbalance of under 0.2 electron followed the gradient poorly.", "Where the asymmetry is near 1, Vzz's sign and axis say little."]}, "run_times": {"this_property": ["r²SCAN single point with electric field gradients (18 atoms, 120 k-points, 800 eV cutoff): 2.9 min on 4 vCPUs (AMD EPYC).", "r²SCAN single point (18 atoms, 120 k-points): 58 s on 4 vCPUs (AMD EPYC).", "Together these used 15 vCPU-minutes."]}}